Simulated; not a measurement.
{"formula": "C7H15BF3N3O3S", "space_group": "P-1", "property": "electric field gradients and quadrupole couplings", "method": {"name": "r²SCAN+rVV10", "program": "dft", "known_error": "In our tests on 74 crystals, 83 quadrupole couplings of various elements lay typically 10% from the measured ones, and within 25% four times in five, though small ones can be far off."}, "notes": ["The gradients are for atoms at rest. Vzz is the tensor's principal value of largest size. A coupling is the size of eQVzz/h, for the isotope's tabulated quadrupole moment Q (Stone, IAEA, INDC(NDS)-0833, 2021). A site's number counts its element's sites in the structure's order.", "Our tests had no ²H, and no ¹⁴N in a molecule. Where water or a CH₃, NH₃ or NH₄ group turns, a measured coupling is an average, and can be far smaller.", "The remaining notes are on the crystal's structure and ground state.", "In a crystal of molecules, the gap in r²SCAN+rVV10 was typically 35 to 45% narrower than by G₀W₀ in our tests."], "caution": "Some of these results are doubtful; see the notes after them.", "structure": {"cell": {"a": 8.462, "b": 9.229, "c": 9.811, "alpha": 114.37, "beta": 91.19, "gamma": 117.34}, "sites": [["C", "2i", -0.0339, 0.1312, 0.2096], ["C", "2i", 0.1743, 0.9565, 0.5925], ["C", "2i", 0.2378, 0.6428, 0.2225], ["C", "2i", 0.3294, 0.1445, 0.8371], ["C", "2i", 0.3046, 0.5477, 0.6037], ["C", "2i", 0.332, 0.1001, 0.5983], ["C", "2i", 0.3958, 0.6108, 0.1846], ["H", "2i", 0.0583, 0.8704, 0.2839], ["H", "2i", 0.0825, 0.9211, 0.9137], ["H", "2i", 0.0281, 0.2331, 0.9452], ["H", "2i", -0.0098, 0.2711, 0.2723], ["H", "2i", 0.061, 0.8389, 0.4954], ["H", "2i", 0.1055, 0.4037, 0.85], ["H", "2i", 0.0916, 0.1298, 0.2329], ["H", "2i", 0.1152, 0.51, 0.193], ["H", "2i", 0.1785, 0.6418, 0.0191], ["H", "2i", 0.2683, 0.7354, 0.3458], ["H", "2i", 0.3045, 0.8506, 0.1648], ["H", "2i", 0.3681, 0.2017, 0.9615], ["H", "2i", 0.3833, 0.1292, 0.5074], ["H", "2i", 0.3734, 0.5396, 0.0591], ["H", "2i", 0.4032, 0.5237, 0.2298], ["B", "2i", 0.0157, 0.7402, 0.1572], ["O", "2i", 0.3465, 0.7814, 0.8861], ["O", "2i", 0.385, 0.2388, 0.1828], ["O", "2i", 0.504, 0.097, 0.2852], ["N", "2i", 0.1765, 0.9869, 0.742], ["N", "2i", 0.1936, 0.7214, 0.1336], ["N", "2i", 0.4261, 0.2165, 0.7526], ["S", "2i", 0.4581, 0.7746, 0.7763], ["F", "2i", 0.133, 0.5164, 0.578], ["F", "2i", 0.2963, 0.4081, 0.6207], ["F", "2i", 0.3626, 0.542, 0.4763]], "relaxed_in": "r²SCAN+rVV10", "starting_structure": "a measured one from the Crystallography Open Database"}, "values": {"sites": {"C1": {"Vzz_1e21_V_per_m2": 4.19, "asymmetry": 0.11}, "C2": {"Vzz_1e21_V_per_m2": -2.49, "asymmetry": 0.42}, "C3": {"Vzz_1e21_V_per_m2": 2.78, "asymmetry": 0.48}, "C4": {"Vzz_1e21_V_per_m2": -2.15, "asymmetry": 0.11}, "C5": {"Vzz_1e21_V_per_m2": -4.13, "asymmetry": 0.02}, "C6": {"Vzz_1e21_V_per_m2": -2.61, "asymmetry": 0.49}, "C7": {"Vzz_1e21_V_per_m2": 3.85, "asymmetry": 0.31}, "H1": {"Vzz_1e21_V_per_m2": 1.87, "asymmetry": 0.07, "isotope": "2H", "quadrupole_coupling_size_MHz": 0.129, "highest_NQR_line_MHz": 0.099}, "H2": {"Vzz_1e21_V_per_m2": 2.74, "asymmetry": 0.1, "isotope": "2H", "quadrupole_coupling_size_MHz": 0.189, "highest_NQR_line_MHz": 0.147}, "H3": {"Vzz_1e21_V_per_m2": 1.84, "asymmetry": 0.07, "isotope": "2H", "quadrupole_coupling_size_MHz": 0.127, "highest_NQR_line_MHz": 0.098}, "H4": {"Vzz_1e21_V_per_m2": 2.79, "asymmetry": 0.09, "isotope": "2H", "quadrupole_coupling_size_MHz": 0.193, "highest_NQR_line_MHz": 0.149}, "H5": {"Vzz_1e21_V_per_m2": 2.92, "asymmetry": 0.09, "isotope": "2H", "quadrupole_coupling_size_MHz": 0.202, "highest_NQR_line_MHz": 0.156}, "H6": {"Vzz_1e21_V_per_m2": 1.8, "asymmetry": 0.07, "isotope": "2H", "quadrupole_coupling_size_MHz": 0.124, "highest_NQR_line_MHz": 0.096}, "H7": {"Vzz_1e21_V_per_m2": 2.67, "asymmetry": 0.07, "isotope": "2H", "quadrupole_coupling_size_MHz": 0.184, "highest_NQR_line_MHz": 0.141}, "H8": {"Vzz_1e21_V_per_m2": 2.71, "asymmetry": 0.07, "isotope": "2H", "quadrupole_coupling_size_MHz": 0.187, "highest_NQR_line_MHz": 0.144}, "H9": {"Vzz_1e21_V_per_m2": 3.18, "asymmetry": 0.05, "isotope": "2H", "quadrupole_coupling_size_MHz": 0.22, "highest_NQR_line_MHz": 0.168}, "H10": {"Vzz_1e21_V_per_m2": 2.68, "asymmetry": 0.05, "isotope": "2H", "quadrupole_coupling_size_MHz": 0.185, "highest_NQR_line_MHz": 0.141}, "H11": {"Vzz_1e21_V_per_m2": 2.92, "asymmetry": 0.06, "isotope": "2H", "quadrupole_coupling_size_MHz": 0.202, "highest_NQR_line_MHz": 0.155}, "H12": {"Vzz_1e21_V_per_m2": 2.6, "asymmetry": 0.12, "isotope": "2H", "quadrupole_coupling_size_MHz": 0.18, "highest_NQR_line_MHz": 0.14}, "H13": {"Vzz_1e21_V_per_m2": 2.81, "asymmetry": 0.1, "isotope": "2H", "quadrupole_coupling_size_MHz": 0.194, "highest_NQR_line_MHz": 0.151}, "H14": {"Vzz_1e21_V_per_m2": 2.66, "asymmetry": 0.06, "isotope": "2H", "quadrupole_coupling_size_MHz": 0.184, "highest_NQR_line_MHz": 0.141}, "H15": {"Vzz_1e21_V_per_m2": 2.62, "asymmetry": 0.07, "isotope": "2H", "quadrupole_coupling_size_MHz": 0.181, "highest_NQR_line_MHz": 0.139}, "B": {"Vzz_1e21_V_per_m2": 1.71, "asymmetry": 0.1, "Vzz_axis": "towards a neighbouring N", "isotope": "11B", "quadrupole_coupling_size_MHz": 1.68, "highest_NQR_line_MHz": 0.842}, "O1": {"Vzz_1e21_V_per_m2": 11.7, "asymmetry": 0.27, "isotope": "17O", "quadrupole_coupling_size_MHz": 7.27, "highest_NQR_line_MHz": 2.15}, "O2": {"Vzz_1e21_V_per_m2": 11.7, "asymmetry": 0.3, "isotope": "17O", "quadrupole_coupling_size_MHz": 7.26, "highest_NQR_line_MHz": 2.14}, "O3": {"Vzz_1e21_V_per_m2": 11.9, "asymmetry": 0.34, "isotope": "17O", "quadrupole_coupling_size_MHz": 7.39, "highest_NQR_line_MHz": 2.17}, "N1": {"Vzz_1e21_V_per_m2": -4.1, "asymmetry": 0.03, "isotope": "14N", "quadrupole_coupling_size_MHz": 2.02, "highest_NQR_line_MHz": 1.53}, "N2": {"Vzz_1e21_V_per_m2": -3.82, "asymmetry": 0.85, "isotope": "14N", "quadrupole_coupling_size_MHz": 1.89, "highest_NQR_line_MHz": 1.82}, "N3": {"Vzz_1e21_V_per_m2": -4.6, "asymmetry": 0.04, "isotope": "14N", "quadrupole_coupling_size_MHz": 2.27, "highest_NQR_line_MHz": 1.73}, "S": {"Vzz_1e21_V_per_m2": 2.9, "asymmetry": 0.22, "isotope": "33S", "quadrupole_coupling_size_MHz": 4.86, "highest_NQR_line_MHz": 2.45}, "F1": {"Vzz_1e21_V_per_m2": 26.9, "asymmetry": 0.03}, "F2": {"Vzz_1e21_V_per_m2": 27.2, "asymmetry": 0.02}, "F3": {"Vzz_1e21_V_per_m2": 27.2, "asymmetry": 0.02}}}, "ground_state": {"method": "r²SCAN+rVV10", "program": "dft", "energy_above_hull_meV_per_atom": 362, "magnetic_order": "none"}, "notes_on_the_results": {"notes": ["By Löwdin's projections, B's p orbital along the axis of Vzz holds 0.59 electrons, and the two across it 0.98 each on average. These counts move charge from anions to cations, so they compare only between sites with like neighbours, and to about 0.03 electron. In our tests such counts followed large changes of a gradient, but not always those of about 10%.", "Where the asymmetry is near 1, Vzz's sign and axis say little.", "The remaining notes are on the crystal's structure and ground state.", "The crystal's relaxation moved far from the starting structure.", "Its volume ends 6% smaller than in the measured structure from which it began. The calculation leaves out thermal and zero-point expansion."]}, "run_times": {"this_property": ["r²SCAN+rVV10 single point with electric field gradients (66 atoms, 80 k-points): 32 s on 16 vCPUs (Intel Xeon).", "r²SCAN+rVV10 single point (66 atoms, 80 k-points): 36 s on 16 vCPUs (AMD EPYC).", "Together these used 18 vCPU-minutes."]}}